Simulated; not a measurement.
{"formula": "BeSO4", "space_group": "I-4", "property": "relaxed structure and ground state", "method": {"name": "optB88-vdW", "program": "VASP 6.6.1", "in_general": "The crystal is relaxed with density functional theory in VASP, a plane-wave PAW code, using optB88-vdW, a nonlocal van der Waals functional, with spin. DFT starts from a learned potential's guess (PET-MAD or PET-OMat) where that lies near the starting structure, and from the starting structure too where the guess goes far. A few collinear magnetic orders are tried wherever a moment survives, and the relaxation keeps the starting symmetry unless such an order lowers it. All this is at 0 K, for perfectly ordered crystals, without zero-point energy, spin–orbit coupling or a Hubbard U. VASP gives the energies, forces and stresses, and our own optimiser moves the atoms and the cell, with the stress corrected for the finite cutoff."}, "structure": {"cell": {"a": 4.451, "c": 6.96}, "sites": [["Be", "2a", 0, 0, 0], ["S", "2c", 0, 0.5, 0.25], ["O", "8g", 0.1478, 0.2663, 0.1298]], "relaxed_in": "optB88-vdW", "starting_structure": "a measured one from the Crystallography Open Database", "before_relaxation": {"space_group": "I-4", "cell": {"a": 4.49, "c": 6.9}, "sites": [["Be", "2a", 0, 0, 0], ["S", "2c", 0, 0.5, 0.25], ["O", "8g", 0.128, 0.266, 0.12]]}}, "values": {"volume_Å3_per_atom": 11.49, "density_g_per_cm3": 2.53, "formation_energy_eV_per_atom": -1.946, "band_gap_eV": 6.93, "least_direct_gap_eV": 7.23, "magnetic_order": "none"}, "measured": ["Measured at an unlisted temperature: a = 4.490 Å and c = 6.900 Å (Tschermaks Mineralogische und Petrographische Mitteilungen 5, 227, 1955; COD 1528540). The relaxed volume is 0.9% smaller. In the measured cell, the relaxed fractional coordinates put every atom within 0.12 Å of its measured place. One Be atom's 4 nearest O in the measured crystal lie at a mean of 1.56 Å, and in the relaxed one the same atoms lie at a mean of 1.63 Å. Either the calculation or the measurement may be at fault, since published coordinates are often much less sure than the cell."], "notes_on_the_results": {"notes": ["Relaxed BeSO₄: space group I-4, 6 atoms in the primitive cell, 11.49 Å³ per atom, 2.53 g/cm³", "Neighbours: Be has 4 O at 1.63 Å [BeO₄ tetrahedron]. S has 4 O at 1.49 Å. O has 1 S at 1.49 Å and 1 Be at 1.63 Å.", "Formation energy: −1.946 eV per atom, from hcp Be (space group P6_3/mmc), orthorhombic S₈ (space group Fddd) and O₂ molecules.", "Magnetism: no moments survive from a start with parallel spins.", "Band gap (optB88-vdW): 6.93 eV, indirect, from the zone-boundary point k = (0.5, 0, 0.5) to Γ. The least direct gap is 7.23 eV, at Γ. Here k is in the reciprocal axes of the conventional cell."]}, "run_times": {"this_calculation": ["VASP, optB88-vdW single point, 2 runs (6 atoms): 20 s (4×4×4 k-mesh, spin-polarised, light settings) and 22 s (300 k-points) on 16 vCPUs (AMD EPYC).", "The learned potential PET-OMat, finite-difference Hessian to precondition DFT's relaxation (6 atoms): 9 s on 4 vCPUs (AMD EPYC).", "VASP, optB88-vdW relaxation (6 atoms, 4×4×4 k-mesh, 3 steps): 43 s on 16 vCPUs (AMD EPYC).", "VASP, optB88-vdW single point with band energies (6 atoms, 5×5×5 k-mesh, bands at 169 k-points): 49 s on 16 vCPUs (AMD EPYC).", "Together these used 36 vCPU-minutes."]}}